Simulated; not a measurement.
{"formula": "Sr4Al6MoO16", "space_group": "I-4m2", "property": "Seebeck coefficient against doping and temperature", "of": {"carriers": "holes"}, "method": {"name": "Boltzmann equation at a constant relaxation time, on r²SCAN's bands with spin–orbit coupling", "program": "The DFT code and BoltzTraP2 26.3.1", "known_error": "In our only tests with gaps over 1 eV in r²SCAN, on three oxides and TiCoSb, whose gaps reach 2.2 eV, it fell short of all 14 measured coefficients, typically by a third."}, "notes": ["BoltzTraP2 interpolated the bands from 31 k-points that symmetry leaves distinct, and misses further points near the edges by about 1 meV.", "Each mass is that of one parabolic band with as many holes and the same conductivity or Seebeck coefficient.", "The values without an axis are for grains of all orientations side by side.", "While one sign of carrier conducts, the coefficient depends on how the relaxation time changes with energy, and not on its length. The second set of values has scattering in proportion to the density of states, which in doped crystals missed measurements by more, nearly always falling short, and sometimes had the wrong sign.", "The highest power factor is sought among the dopings of 10¹⁷ to 10²¹ per cm³ that give the coefficient the carriers' own sign, and leave the Fermi level within 0.5 eV of the gap.", "Doping only moves the Fermi level in the static crystal's bands, which is crude at 10²¹ per cm³. Phonon drag and polarons are left out, and whether the crystal can be so doped or so heated isn't calculated.", "The remaining notes are on the crystal's structure and ground state.", "In a wide-gap oxide of Ti, V, Nb, Ta, Mo or W, the gap in r²SCAN is typically 0 to 15% below the measured edge of absorption, by our tests."], "values": {"net_doping_per_cm3": [1e+18, 1e+19, 1e+20, 1e+21], "seebeck_coefficient_microvolt_per_K": {"300 K": [573, 376, 189, 58], "600 K": [664, 466, 271, 96], "900 K": [712, 514, 317, 131]}, "seebeck_coefficient_with_scattering_by_density_of_states_microvolt_per_K": {"300 K": [514, 317, 136, 18], "600 K": [603, 405, 212, 41], "900 K": [654, 456, 259, 73]}, "seebeck_coefficient_by_axis_microvolt_per_K": {"a": {"300 K": [573, 376, 188, 58], "600 K": [664, 466, 272, 99], "900 K": [714, 516, 320, 134]}, "c": {"300 K": [574, 377, 191, 56], "600 K": [664, 466, 271, 90], "900 K": [709, 511, 314, 124]}}, "conductivity_over_relaxation_time_1e18_per_ohm_m_s": {"300 K": [0.014, 0.14, 1.3, 10], "600 K": [0.011, 0.11, 1.1, 8.4], "900 K": [0.0086, 0.086, 0.84, 6.7]}, "conductivity_over_relaxation_time_by_axis_1e18_per_ohm_m_s": {"a": {"300 K": [0.013, 0.13, 1.3, 9.8], "600 K": [0.011, 0.11, 1.0, 8.1], "900 K": [0.0083, 0.083, 0.81, 6.5]}, "c": {"300 K": [0.015, 0.15, 1.4, 12], "600 K": [0.012, 0.12, 1.2, 9.2], "900 K": [0.0093, 0.093, 0.9, 7.1]}}, "fermi_level_below_the_valence_band_top_eV": {"300 K": [-0.11, -0.05, 0.02, 0.16], "600 K": [-0.28, -0.16, -0.03, 0.14], "900 K": [-0.48, -0.3, -0.11, 0.1]}, "conductivity_mass_in_electron_masses": {"300 K": [2.0, 2.1, 2.1, 2.7], "600 K": [2.5, 2.5, 2.6, 3.3], "900 K": [3.3, 3.3, 3.4, 4.2]}, "seebeck_mass_in_electron_masses": {"300 K": [1.9, 1.9, 1.9, 1.9], "600 K": [1.9, 1.9, 1.9, 1.7], "900 K": [1.8, 1.8, 1.8, 1.7]}, "highest_power_factor_over_relaxation_time_1e10_W_per_m_K2_s": {"300 K": 5.1, "600 K": 10, "900 K": 13}, "doping_at_that_power_factor_per_cm3": {"300 K": 2e+20, "600 K": 4e+20, "900 K": 5e+20}, "seebeck_coefficient_at_that_power_factor_microvolt_per_K": {"300 K": 136, "600 K": 168, "900 K": 184}, "gap_of_these_bands_eV": 3.93}, "structure": {"cell": {"a": 9.409, "c": 9.595}, "sites": [["Sr", "8g", 0.2416, 0.2416, 0], ["Al", "2a", 0, 0, 0], ["Al", "2b", 0, 0, 0.5], ["Al", "8i", 0.2481, 0, 0.254], ["Mo", "2c", 0, 0.5, 0.25], ["O", "8h", 0.3388, 0.8388, 0.25], ["O", "8i", 0.1536, 0, 0.0988], ["O", "8i", 0.1641, 0, 0.4155], ["O", "8i", 0.347, 0, 0.858]], "relaxed_in": "r²SCAN", "starting_structure": "a calculated one from the Materials Project"}, "ground_state": {"method": "r²SCAN", "program": "dft", "energy_above_hull_meV_per_atom": 9, "magnetic_order": "none"}, "notes_on_the_results": {"notes": ["The bands have a gap of 3.93 eV, against a gap of 3.93 eV without spin–orbit coupling.", "Within 0.3 eV of their top, the valence bands have maxima at Γ (one valley) and at the zone-boundary point k = (0, 0, 1) (one valley, 0.29 eV lower). Here k is in the reciprocal axes of the conventional cell. Valleys with a barrier of under 15 meV between them count as one."]}, "run_times": {"this_property": ["r²SCAN+SOC single point with band energies, 2 runs (27 atoms, 3×3×3 k-mesh): 35 s (bands at 18 k-points) and 60 s (bands at 41 k-points) on 16 vCPUs.", "BoltzTraP2, band interpolation and Boltzmann transport (27 atoms, 32 bands, 31 irreducible k-points): 6 s on 4 vCPUs (Intel Xeon).", "BoltzTraP2, band interpolation and search for valleys (27 atoms, 32 bands, 31 irreducible k-points): 3 s on 4 vCPUs (AMD EPYC).", "Together these used 26 vCPU-minutes."]}}